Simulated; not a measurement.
{"formula": "Sr4Sn5Ge2", "space_group": "P2/m", "property": "Mössbauer parameters", "of": {"nucleus": "119Sn"}, "method": {"name": "r²SCAN", "program": "dft", "known_error": "In our tests its isomer shifts missed 27 measured ones by 0.12 mm/s on average, and its splittings were typically a quarter off, and too large for tin(II)."}, "notes": ["The parameters are for atoms at rest. Velocities are for the γ ray of 23.87 keV. The splitting has the sign of eQVzz, for the excited level's tabulated quadrupole moment Q of −132 mb (Stone, IAEA, INDC(NDS)-0833, 2021). A site's number counts its element's sites in the structure's order.", "The isomer shift is against CaSnO₃ or SnO₂, from the density at the nucleus by a straight line that is fitted to the measured shifts of 27 sites. How well it ranks similar crystals hasn't been tested.", "Spin–orbit coupling is left out, which can move the gradients at and beside Sn. In our tests it moved some heavy elements' by next to nothing, and Bi's in Bi₂Se₃ by over half."], "structure": {"cell": {"a": 7.751, "b": 4.841, "c": 8.935, "beta": 91.24}, "sites": [["Sr", "2m", 0.2554, 0, 0.6088], ["Sr", "2m", 0.2809, 0, 0.1368], ["Sn", "1b", 0, 0.5, 0], ["Sn", "2n", 0.0676, 0.5, 0.3461], ["Sn", "2n", 0.3734, 0.5, 0.8726], ["Ge", "2n", 0.4199, 0.5, 0.3765]], "relaxed_in": "r²SCAN", "starting_structure": "a calculated one from the Alexandria database"}, "values": {"sites": {"Sn1": {"isomer_shift_mm_per_s": 2.57, "quadrupole_splitting_mm_per_s": -2.3, "Vzz_1e21_V_per_m2": 25.4, "asymmetry": 0.76, "Vzz_axis": "at 41° to its shortest bond (to Sn)"}, "Sn2": {"isomer_shift_mm_per_s": 2.28, "quadrupole_splitting_mm_per_s": 1.41, "Vzz_1e21_V_per_m2": -16.7, "asymmetry": 0.35, "Vzz_axis": "along b"}, "Sn3": {"isomer_shift_mm_per_s": 2.2, "quadrupole_splitting_mm_per_s": 1.58, "Vzz_1e21_V_per_m2": -18.6, "asymmetry": 0.39, "Vzz_axis": "along b"}}, "mean_isomer_shift_mm_per_s": 2.31}, "ground_state": {"method": "r²SCAN", "program": "dft", "energy_above_hull_meV_per_atom": 54, "magnetic_order": "none"}, "notes_on_the_results": {"notes": ["By Löwdin's projections, Sn1's valence shell holds 1.50 s and 2.60 p electrons, of which the p orbital along the axis of Vzz holds 0.64 electrons, and the two across it 0.98 each on average; Sn2's valence shell holds 1.40 s and 2.72 p electrons, of which the p orbital along the axis of Vzz holds 1.10 electrons, and the two across it 0.81 each on average; Sn3's valence shell holds 1.38 s and 2.75 p electrons, of which the p orbital along the axis of Vzz holds 1.12 electrons, and the two across it 0.81 each on average. These counts move charge from anions to cations, so they compare only between sites with like neighbours, and to about 0.03 electron. In our tests such counts followed large changes of a gradient, but not always those of about 10%. In a few test crystals an s electron was worth about +3.6 mm/s of shift, and a p electron −0.4."]}, "run_times": {"this_property": ["r²SCAN single point with electric field gradients, 2 runs (11 atoms): 24 s (540 k-points) and 26 s (280 k-points) on 16 vCPUs.", "r²SCAN single point (11 atoms, 280 k-points): 22 s on 16 vCPUs (AMD EPYC).", "Together these used 19 vCPU-minutes."]}}